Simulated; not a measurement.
{"formula": "NiCo2Mn3(PO4)6", "space_group": "P1", "property": "orbital make-up of the electronic states", "method": {"name": "r²SCAN+U (U = 2.4 eV on Ni, 2.3 eV on Co and 1.7 eV on Mn), with Löwdin's projections of the states", "program": "our DFT code", "known_error": "In our tests on eleven compounds of Cr to Ni, VASP's U, which acts on other orbitals than our DFT code's, gave the d states 1 to 9 points more of the valence edge, in one made the lowest empty state another band's, and moved the d states' centre up by up to 0.4 eV and the anion's p down by up to 0.6 in the five where those were compared, while another choice of orbitals often changes a share by 10 to 60% of itself."}, "notes": ["Our DFT code projects the states on free atoms' orbitals, made orthogonal by Löwdin's method, and our own script averages over energy, so counts and shares are approximate.", "A shell's centre is the mean energy of the middle 80% of its filled states, over all its element's atoms, and its marks are the means around their 10% and 90% points. Its count includes its share of the bonds, so a formally empty shell has one too.", "What a shell has below the lowest energy that is counted, as in the 2s bands of N, O and F, is left out, so its count can be short.", "Energies are from the valence-band top, and states are counted down to −12 eV. A shell may have gaps between its marks, so its centre is a mean and needn't be a level. Weight in a distant band can pull a mark far out, and the centre too.", "The U lowers the filled states of the shell that it acts on and raises the empty ones, so these figures depend on its size.", "The shares of the highest filled and the lowest empty state are means over any states that are degenerate with them. Those within 0.3 eV can differ, since a flatter band nearby can outweigh that state.", "The rest of the states lies in shells that aren't named, such as most elements' outer s, or in no orbital, as between the atoms. Most metals' empty p shells aren't projected on, so their neighbours' counts and shares take in part of that weight.", "The remaining notes are on the crystal's structure and ground state.", "In our tests on oxides, the gap in r²SCAN with a U missed measured ones by 0.5 eV on average, and was about as often too wide as too narrow.", "r²SCAN+U can choose the wrong magnetic order, or give one to a crystal that really has none.", "With a U, an order of the d orbitals can distort a crystal far more than it really does."], "caution": "The crystal's structure or ground state is in some doubt; see the notes after the results.", "structure": {"cell": {"a": 8.328, "b": 8.332, "c": 8.332, "alpha": 60.5, "beta": 60.6, "gamma": 60.58}, "sites": [["Ni", "1a", 0, 0, 0], ["Co", "1a", 0.1379, 0.1398, 0.1355], ["Co", "1a", 0.6371, 0.6392, 0.6367], ["Mn", "1a", 0.2806, 0.2815, 0.2794], ["Mn", "1a", 0.4971, 0.4972, 0.4962], ["Mn", "1a", 0.7818, 0.7815, 0.7805], ["P", "1a", 0.1012, 0.6757, 0.3934], ["P", "1a", 0.1819, 0.5994, 0.8909], ["P", "1a", 0.3941, 0.1016, 0.6756], ["P", "1a", 0.598, 0.8924, 0.18], ["P", "1a", 0.6764, 0.3942, 0.101], ["P", "1a", 0.8922, 0.1817, 0.5971], ["O", "1a", 0.0143, 0.634, 0.835], ["O", "1a", 0.0626, 0.1892, 0.3971], ["O", "1a", 0.1019, 0.8696, 0.2319], ["O", "1a", 0.1309, 0.5149, 0.3318], ["O", "1a", 0.1654, 0.7581, 0.9371], ["O", "1a", 0.1889, 0.3999, 0.0617], ["O", "1a", 0.2326, 0.1011, 0.8699], ["O", "1a", 0.2504, 0.6146, 0.4846], ["O", "1a", 0.3325, 0.133, 0.5139], ["O", "1a", 0.3878, 0.5585, 0.73], ["O", "1a", 0.3989, 0.064, 0.186], ["O", "1a", 0.4845, 0.2503, 0.6175], ["O", "1a", 0.5148, 0.3334, 0.131], ["O", "1a", 0.5555, 0.7321, 0.3859], ["O", "1a", 0.5571, 0.8958, 0.6955], ["O", "1a", 0.6174, 0.4839, 0.2504], ["O", "1a", 0.6331, 0.8369, 0.0121], ["O", "1a", 0.6974, 0.5573, 0.8957], ["O", "1a", 0.7317, 0.3882, 0.5562], ["O", "1a", 0.7569, 0.9381, 0.1641], ["O", "1a", 0.8362, 0.0142, 0.6314], ["O", "1a", 0.87, 0.2316, 0.1022], ["O", "1a", 0.8959, 0.6953, 0.557], ["O", "1a", 0.9392, 0.1638, 0.756]], "relaxed_in": "r²SCAN+U (U = 2.4 eV on Ni, 2.3 eV on Co and 1.7 eV on Mn)", "starting_structure": "a calculated one from the Alexandria database"}, "values": {"filled_shells": {"Ni 3d": {"electrons_per_atom": 8.2, "centre_eV": -1.66, "lower_mark_eV": -4.8, "upper_mark_eV": -0.1}, "Co 3d": {"electrons_per_atom": 7.1, "centre_eV": -2.77, "lower_mark_eV": -5.5, "upper_mark_eV": -0.7}, "Mn 3d": {"electrons_per_atom": 4.8, "centre_eV": -4.86, "lower_mark_eV": -7.5, "upper_mark_eV": -1.8}, "P 3p": {"electrons_per_atom": 1.0, "centre_eV": -5.66, "lower_mark_eV": -7.5, "upper_mark_eV": -2.6}, "O 2p": {"electrons_per_atom": 5.0, "centre_eV": -3.53, "lower_mark_eV": -7.5, "upper_mark_eV": -0.9}}, "shares_within_0.3_eV_of_the_valence_band_top_percent": {"O 2p": 52, "Ni 3d": 38, "Co 3d": 5, "Mn 3d": 2, "P 3p": 1, "the rest": 3}, "shares_within_0.3_eV_of_the_conduction_band_bottom_percent": {"Mn 3d": 56, "O 2p": 29, "P 3p": 2, "the rest": 11}, "shares_of_the_highest_filled_state_percent": {"O 2p": 57, "Ni 3d": 22, "Co 3d": 15, "Mn 3d": 2, "P 3p": 1, "the rest": 3}, "shares_of_the_lowest_empty_state_percent": {"Mn 3d": 58, "O 2p": 26, "P 3p": 3, "Co 3d": 1, "the rest": 12}, "other_spins_edge_below_the_valence_band_top_eV": 0.02, "other_spins_edge_above_the_conduction_band_bottom_eV": 0.99, "top_and_bottom_have_opposite_spins": true}, "ground_state": {"method": "r²SCAN+U", "program": "our DFT code", "energy_above_hull_meV_per_atom": 38, "magnetic_order": "ferrimagnetic", "kind_of_order_is_decided_in_this_method": false}, "notes_on_the_results": {"notes": ["The remaining notes are on the crystal's structure and ground state.", "The crystal's structure is within 0.1 Å of space group R3.", "The crystal's relaxation began in space group R3 with 36 atoms in the primitive cell, and didn't keep that symmetry.", "The magnetic order is undecided, since the lowest states are too close to rank with confidence.", "The gap depends on the order: in r²SCAN+U and on the same k-points, another state, with opposed spins and no net moment, has a gap that is 0.31 eV wider.", "The electrons with a U may settle in several states, and this is the lowest that a search found in this cell."]}, "run_times": {"this_property": ["Our DFT code, r²SCAN+U single point with density of states (36 atoms, 5×5×5 k-mesh, 8×8×8 k-mesh for the density of states, spin-polarised): 13 min on 16 vCPUs (AMD EPYC)."]}}